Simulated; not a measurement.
{"material": "amorphous SiO₂/largely crystalline HfO₂ with an oxide layer of C, at 10.9×10¹⁴ cations/cm²", "family": "thinner and thicker dipole layers between amorphous silica and largely crystalline hafnia", "design": {"dopant": "C", "codopant": null, "share": 50, "cations": 12}, "added_cations_1e14_per_cm2": {"C": 10.88}, "method": "Learned potentials made this structure. NEP89 quenched the two films, and PET-MAD relaxed them, and then, with every mass set to 25 u, melted the middle of the stack at 5000 K, held it at 3200 K for 4.5 ps, cooled it to 1400 K in 9 ps and then to 100 K, and relaxed it. r²SCAN at 500 eV (PAW, Γ point, dipole correction) then relaxed it for up to 12 steps, towards 0.12 eV/Å. Atoms tagged 0 stayed where the potentials put them, and those tagged 2 moved as one body. The undoped stacks' and crystalline oxides' values were calculated beforehand in the DFT code, with the same PAW files. A threshold shift is the vacuum step of a blank, which is the same stack with a layer of HfO₂, less this stack's. In trials with C alone, at eight cations a cell, no chain of bonds joined the silica to the hafnia in 12 of 16 cells. The shift of such a cell is that of two separate faces with the oxide between them, and not of a bonded gate stack. About half of the carbon was free CO₂. The blank's layer has as many cations as this one. What HSE06 adds to the blank is taken from a blank with eight. No cell was tested for whether bonds still join the silica to the hafnia.", "check_against_measurements": "At this dose the method failed its check. With La, Al and Y, mean shifts from the blank were 0.37 V off, where predicting no shift gives 0.29, though the three came out in the measured order. From the stack with no layer, which wasn't the check's zero, they were 0.20 V off. The measured values were interpolated or scaled from other doses, and the other elements and quantities are unchecked at this one. No measured shift was compared for C.", "limits": "There is no silicon channel, gate metal or fixed charge, and the layer was put at the interface by hand. The potentials have no explicit long-range electrostatics. PET-MAD's energies favour large dipoles more than r²SCAN's do, so it probably exaggerates differences between layers. The slab's free faces can set its gap. The melt's height is fixed by an assumed volume for each oxide, which the added thickness mostly repeats.", "note": "This is one small glass. Its step scatters from glass to glass by 0.6 to 1.2 V, depending on the layer, so only the mean of many is a prediction. A state's shares are as the DFT code divides it among the atoms, and another division would give other shares.", "zero_of_the_shifts": "The blank only adds HfO₂ to HfO₂, which should shift nothing, yet its vacuum step lies 0.41 ± 0.05 V from that of the stack with no layer, for an unknown cause. So the zero of these shifts is unsure by about that much, and those from the blank were mostly more negative than the measured ones.", "left_out_of_the_mean_because": "the gap was under 0.2 eV", "r2SCAN": {"vacuum_step_hafnia_less_silica_eV": -3.401, "slab_gap_eV": 0.012, "highest_filled_state_shares": {"O": 0.42, "Si": 0.0, "Hf": 0.57, "C": 0.0}, "lowest_empty_state_shares": {"O": 0.94, "Si": 0.06, "Hf": 0.0, "C": 0.0}, "threshold_shift_V": 1.93, "largest_force_left_eV_per_angstrom": 1.569, "dopants": {"C": {"effective_coordination_number": 2.19, "oxygen_bond_angstrom": 1.193, "share_of_its_oxygens_on_Si": 0.0, "share_of_its_oxygens_on_Hf": 0.44}}, "Si_O_Si_bridges": 47, "oxygens_on_one_Si": 2, "O_O_bonds": 0}, "structure_from_the_learned_potentials": {"cell_angstrom": [10.5, 10.5, 32.0], "elements": "O O O O O Si Si O Si Si Si O Si Si O O O Si O Si Si O O Si Si Si O O O O O Si O O O O O O O O Si O O O Si O O O O O O O O Si O O O Si Si O Si Si Si O Si O Si O O O O O Hf O O O Hf O Hf O O O O O O O Hf O O O Hf Hf O O O O Hf O O O O O O Hf Hf O Hf O Hf O O Hf O O Hf Hf O O Hf O Hf O Hf O Hf O Hf O O Hf O Hf O O Hf O O O O O O O Hf Hf O C O O C O C C O O C O O C O O O O C O C O O C O O C O C O C O O O O O", "tags": "101011000000111100101101001100010011001110100001010111001011010010110110211222221212112212212221212111111112222111222112211211122212121221211211111111111111111111111111111111111111", "positions_angstrom": [[9.929, 7.447, 10.651], [6.463, 9.793, 5.181], [8.372, 5.995, 12.153], [7.145, 3.904, 5.562], [5.854, 5.109, 12.426], [9.328, 0.797, 8.948], [5.062, 9.721, 6.019], [4.737, 3.018, 6.105], [2.286, 0.317, 6.099], [1.471, 7.931, 7.368], [6.609, 5.971, 8.454], [3.157, 4.156, 7.835], [2.183, 5.672, 11.741], [9.718, 5.94, 11.235], [1.244, 8.12, 8.94], [3.183, 4.604, 12.472], [5.326, 6.929, 8.08], [5.747, 4.28, 6.297], [2.606, 7.137, 12.288], [3.699, 2.698, 7.295], [0.321, 8.703, 10.119], [4.839, 3.39, 10.762], [3.79, 0.089, 5.463], [4.688, 4.008, 12.249], [8.681, 3.822, 6.13], [6.807, 9.943, 8.449], [9.909, 9.975, 9.705], [4.108, 8.59, 10.772], [4.597, 8.189, 5.91], [6.177, 4.528, 7.848], [0.676, 4.201, 8.474], [3.94, 2.266, 10.012], [8.748, 3.639, 7.75], [8.982, 10.395, 5.242], [0.579, 5.478, 12.039], [6.757, 5.896, 10.046], [1.889, 9.407, 6.811], [8.011, 6.479, 7.734], [9.742, 2.2, 9.666], [7.689, 0.736, 8.917], [2.146, 4.239, 9.103], [4.516, 2.015, 8.514], [4.165, 1.694, 13.469], [9.978, 0.842, 7.458], [9.97, 1.032, 5.842], [5.452, 10.163, 7.558], [8.366, 7.775, 5.419], [2.423, 2.861, 9.933], [2.732, 6.909, 7.116], [1.404, 9.191, 11.221], [0.962, 0.732, 5.235], [3.283, 9.786, 12.886], [3.879, 0.94, 10.905], [2.82, 8.665, 11.783], [9.45, 2.54, 5.483], [2.49, 1.681, 6.972], [6.325, 7.642, 11.947], [7.912, 9.303, 5.76], [5.675, 8.873, 11.136], [6.494, 9.085, 9.768], [9.066, 6.73, 6.474], [6.833, 6.138, 11.642], [4.341, 6.862, 6.77], [4.889, 5.607, 5.865], [4.319, 0.443, 12.388], [9.337, 5.275, 5.792], [9.736, 3.696, 9.024], [5.745, 10.189, 12.122], [0.046, 7.358, 6.804], [2.375, 5.492, 10.12], [9.359, 4.808, 10.131], [7.828, 9.237, 7.394], [9.598, 9.39, 25.279], [3.461, 5.288, 20.612], [1.728, 0.118, 21.731], [0.211, 0.641, 24.999], [6.929, 7.64, 26.37], [5.778, 2.39, 26.809], [4.339, 2.389, 25.289], [2.97, 9.382, 26.751], [9.973, 9.069, 23.023], [0.526, 5.891, 26.815], [0.117, 8.086, 16.977], [5.779, 5.894, 26.809], [2.024, 2.982, 21.405], [7.93, 6.756, 17.365], [6.93, 4.141, 26.375], [2.969, 5.885, 26.763], [0.61, 7.123, 21.012], [0.211, 4.139, 25.002], [9.595, 2.391, 25.282], [1.112, 7.306, 22.934], [2.933, 0.639, 24.804], [5.458, 4.139, 24.993], [2.97, 2.381, 26.768], [8.168, 0.389, 21.62], [9.597, 5.891, 25.278], [3.935, 2.406, 23.172], [0.526, 2.388, 26.819], [5.168, 4.135, 21.366], [5.371, 5.243, 19.385], [10.343, 0.466, 20.089], [6.755, 6.411, 22.627], [3.26, 4.239, 22.608], [8.317, 7.69, 22.465], [4.197, 9.441, 23.256], [5.013, 7.689, 22.571], [5.46, 7.637, 24.984], [4.341, 5.887, 25.288], [2.936, 7.627, 24.803], [8.217, 2.394, 26.747], [6.604, 9.554, 20.454], [5.19, 8.204, 20.688], [4.351, 5.812, 23.227], [1.678, 7.636, 26.388], [1.676, 4.136, 26.395], [8.186, 4.14, 24.79], [2.881, 7.664, 21.998], [2.346, 7.176, 20.164], [8.186, 0.645, 24.79], [6.927, 0.641, 26.372], [1.531, 5.305, 22.814], [10.169, 0.447, 22.002], [8.217, 9.391, 26.74], [10.262, 4.203, 22.286], [8.405, 4.287, 21.689], [3.588, 0.613, 22.342], [2.934, 4.128, 24.811], [0.527, 9.388, 26.816], [4.343, 9.387, 25.281], [0.98, 5.222, 15.404], [1.678, 0.637, 26.39], [6.754, 8.984, 22.792], [0.214, 7.641, 24.994], [6.815, 4.36, 22.734], [5.778, 9.39, 26.802], [8.218, 5.894, 26.742], [2.151, 8.847, 19.263], [8.188, 7.638, 24.787], [6.667, 2.522, 23.311], [8.136, 8.262, 20.639], [5.456, 0.641, 24.987], [6.886, 0.641, 23.074], [1.715, 0.268, 19.507], [10.059, 2.314, 22.975], [4.737, 4.922, 20.344], [6.83, 8.577, 18.286], [10.111, 1.876, 15.089], [0.586, 1.285, 14.856], [8.339, 0.887, 17.629], [4.268, 0.5, 19.037], [4.888, 4.288, 16.406], [5.112, 2.819, 13.341], [1.551, 0.686, 14.647], [7.904, 1.926, 17.332], [3.136, 7.484, 16.065], [0.682, 10.291, 17.409], [7.966, 1.0, 13.35], [9.704, 6.139, 23.137], [5.521, 0.46, 21.661], [7.54, 8.514, 14.755], [7.48, 2.968, 17.067], [0.403, 9.18, 17.181], [9.284, 4.803, 14.786], [7.38, 7.648, 17.829], [2.69, 6.305, 18.012], [8.652, 0.787, 12.438], [8.652, 8.523, 14.431], [7.303, 1.19, 14.281], [5.298, 5.332, 16.098], [2.918, 6.893, 17.017], [3.463, 0.501, 18.08], [1.359, 3.135, 20.276], [4.436, 3.272, 16.726], [10.38, 5.007, 15.086], [1.622, 2.455, 19.267], [5.496, 0.222, 19.019], [9.777, 8.558, 14.141], [3.623, 0.759, 20.215], [0.379, 3.979, 20.325]]}, "structure_after_r2SCAN": {"cell_angstrom": [10.5, 10.5, 32.0], "elements": "O O O O O Si Si O Si Si Si O Si Si O O O Si O Si Si O O Si Si Si O O O O O Si O O O O O O O O Si O O O Si O O O O O O O O Si O O O Si Si O Si Si Si O Si O Si O O O O O Hf O O O Hf O Hf O O O O O O O Hf O O O Hf Hf O O O O Hf O O O O O O Hf Hf O Hf O Hf O O Hf O O Hf Hf O O Hf O Hf O Hf O Hf O Hf O O Hf O Hf O O Hf O O O O O O O Hf Hf O C O O C O C C O O C O O C O O O O C O C O O C O O C O C O C O O O O O", "tags": "101011000000111100101101001100010011001110100001010111001011010010110110211222221212112212212221212111111112222111222112211211122212121221211211111111111111111111111111111111111111", "positions_angstrom": [[9.92, 7.418, 10.673], [6.463, 9.793, 5.181], [8.356, 5.926, 12.156], [7.145, 3.904, 5.562], [5.737, 5.252, 12.36], [9.334, 0.783, 8.949], [5.062, 9.721, 6.019], [4.737, 3.018, 6.105], [2.286, 0.317, 6.099], [1.471, 7.931, 7.368], [6.609, 5.971, 8.454], [3.157, 4.156, 7.835], [2.169, 5.598, 11.752], [9.705, 5.904, 11.238], [1.225, 8.1, 8.936], [3.152, 4.538, 12.492], [5.326, 6.929, 8.08], [5.747, 4.28, 6.297], [2.561, 7.067, 12.304], [3.699, 2.698, 7.295], [0.31, 8.672, 10.123], [4.832, 3.308, 10.844], [3.79, 0.089, 5.463], [4.706, 3.99, 12.321], [8.681, 3.822, 6.13], [6.807, 9.943, 8.449], [9.903, 9.956, 9.713], [4.127, 8.484, 10.801], [4.597, 8.189, 5.91], [6.177, 4.528, 7.848], [0.676, 4.201, 8.474], [3.939, 2.218, 10.043], [8.748, 3.639, 7.75], [8.982, 10.395, 5.242], [0.555, 5.418, 12.052], [6.783, 5.927, 10.034], [1.889, 9.407, 6.811], [8.011, 6.479, 7.734], [9.756, 2.186, 9.666], [7.698, 0.733, 8.914], [2.15, 4.211, 9.103], [4.516, 2.015, 8.514], [4.044, 1.538, 13.56], [9.978, 0.842, 7.458], [9.97, 1.032, 5.842], [5.452, 10.163, 7.558], [8.366, 7.775, 5.419], [2.425, 2.832, 9.92], [2.732, 6.909, 7.116], [1.408, 9.133, 11.212], [0.962, 0.732, 5.235], [3.254, 9.66, 12.904], [3.823, 0.874, 10.914], [2.816, 8.579, 11.78], [9.45, 2.54, 5.483], [2.49, 1.681, 6.972], [6.458, 7.715, 11.94], [7.912, 9.303, 5.76], [5.674, 8.891, 11.155], [6.468, 9.117, 9.773], [9.066, 6.73, 6.474], [6.83, 6.17, 11.625], [4.341, 6.862, 6.77], [4.889, 5.607, 5.865], [4.229, 0.408, 12.444], [9.337, 5.275, 5.792], [9.74, 3.68, 9.018], [5.684, 10.182, 12.156], [0.046, 7.358, 6.804], [2.359, 5.456, 10.13], [9.354, 4.79, 10.12], [7.828, 9.237, 7.394], [10.132, 8.951, 24.627], [3.965, 4.784, 19.96], [2.261, -0.37, 21.112], [0.745, 0.201, 24.348], [7.464, 7.2, 25.718], [6.312, 1.951, 26.157], [4.873, 1.949, 24.638], [3.504, 8.942, 26.1], [10.435, 8.701, 22.427], [1.06, 5.451, 26.163], [0.264, 8.031, 16.2], [6.313, 5.454, 26.157], [2.355, 2.533, 20.833], [8.483, 5.898, 17.474], [7.464, 3.702, 25.723], [3.503, 5.446, 26.111], [1.088, 6.678, 20.518], [0.746, 3.699, 24.351], [10.13, 1.951, 24.63], [1.771, 6.784, 22.46], [3.467, 0.199, 24.152], [5.993, 3.699, 24.341], [3.504, 1.941, 26.116], [8.742, -0.021, 20.999], [10.131, 5.451, 24.626], [4.435, 1.918, 22.494], [1.061, 1.948, 26.167], [5.725, 3.696, 20.706], [5.933, 5.014, 18.858], [10.893, 0.278, 19.535], [7.344, 5.97, 21.959], [3.815, 3.769, 21.945], [8.951, 7.256, 21.81], [4.766, 8.981, 22.595], [5.608, 7.233, 21.901], [5.994, 7.197, 24.332], [4.875, 5.447, 24.637], [3.47, 7.187, 24.152], [8.751, 1.955, 26.095], [7.203, 9.135, 19.787], [5.791, 7.797, 20.055], [4.908, 5.353, 22.571], [2.212, 7.196, 25.736], [2.211, 3.696, 25.743], [8.72, 3.701, 24.138], [3.478, 7.173, 21.317], [2.736, 6.726, 19.564], [8.72, 0.205, 24.138], [7.461, 0.202, 25.721], [2.118, 4.822, 22.138], [10.741, 0.071, 21.441], [8.752, 8.952, 26.088], [10.859, 3.774, 21.627], [8.981, 3.806, 21.034], [4.143, 0.13, 21.672], [3.468, 3.689, 24.159], [1.062, 8.949, 26.164], [4.877, 8.947, 24.629], [1.178, 5.137, 15.356], [2.213, 0.197, 25.739], [7.345, 8.546, 22.125], [0.748, 7.202, 24.342], [7.403, 3.92, 22.068], [6.313, 8.951, 26.15], [8.752, 5.455, 26.09], [2.486, 8.428, 18.706], [8.722, 7.199, 24.135], [7.156, 2.086, 22.659], [8.725, 7.83, 19.983], [5.991, 0.201, 24.336], [7.44, 0.208, 22.417], [2.209, -0.124, 18.911], [10.57, 1.901, 22.392], [5.273, 4.536, 19.734], [7.235, 7.861, 17.688], [10.174, 2.4, 14.825], [0.391, 1.57, 14.387], [8.582, -0.218, 18.009], [4.745, 0.01, 18.384], [5.383, 3.702, 16.162], [5.24, 3.025, 13.501], [1.092, 0.724, 13.983], [8.393, 0.922, 17.778], [3.51, 7.092, 15.419], [1.162, 10.088, 16.828], [7.762, 1.013, 13.711], [10.266, 5.655, 22.511], [6.084, 0.023, 21.0], [7.118, 7.796, 14.792], [8.228, 2.041, 17.566], [0.718, 9.047, 16.502], [9.423, 5.348, 14.779], [7.858, 6.86, 17.596], [3.149, 5.957, 17.416], [8.332, 1.085, 12.709], [8.118, 8.125, 14.319], [7.241, 0.912, 14.746], [5.488, 4.821, 15.824], [3.338, 6.521, 16.392], [3.912, -0.01, 17.453], [1.849, 2.777, 19.617], [5.269, 2.616, 16.579], [10.549, 5.237, 15.052], [2.185, 2.103, 18.636], [5.956, -0.29, 18.349], [9.132, 8.478, 13.889], [4.141, 0.346, 19.576], [0.949, 3.706, 19.613]]}, "run_times": ["melt and quench of 2 cells with the learned potential PET-MAD, 64 runs (180 atoms): 2,877 to 6,051 s each on 4 vCPUs (AMD EPYC, Intel Xeon).", "r²SCAN relaxation, 117 runs (180 atoms): 285 to 1,718 s each on 16 vCPUs (AMD EPYC, Intel Xeon).", "HSE06 single point, 3 runs (180 atoms): 545 to 676 s each on 16 vCPUs (AMD EPYC).", "r²SCAN relaxation, 4 runs (180 atoms): 902 to 1,943 s each on 16 vCPUs (AMD EPYC, Intel Xeon)."]}